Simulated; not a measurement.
{"material": "amorphous SiO₂/largely crystalline HfO₂ with an oxide layer of 50% Ga and 50% Sn, at 3.6×10¹⁴ cations/cm²", "family": "thinner and thicker dipole layers between amorphous silica and largely crystalline hafnia", "design": {"dopant": "Sn", "codopant": "Ga", "share": 50, "cations": 4}, "added_cations_1e14_per_cm2": {"Ga": 1.81, "Sn": 1.81}, "method": "Learned potentials made this structure. NEP89 quenched the two films, and PET-MAD relaxed them, and then, with every mass set to 25 u, melted the middle of the stack at 5000 K, held it at 3200 K for 4.5 ps, cooled it to 1400 K in 9 ps and then to 100 K, and relaxed it. r²SCAN at 500 eV (PAW, Γ point, dipole correction) then relaxed it for up to 12 steps, towards 0.12 eV/Å. Atoms tagged 0 stayed where the potentials put them, and those tagged 2 moved as one body. The undoped stacks' and crystalline oxides' values were calculated beforehand in the DFT code, with the same PAW files. A threshold shift is the vacuum step of a blank, which is the same stack with a layer of HfO₂, less this stack's. The blank's layer has as many cations as this one. What HSE06 adds to the blank is taken from a blank with eight. No cell was tested for whether bonds still join the silica to the hafnia.", "check_against_measurements": "At this dose the method failed its check. With La, Al and Y, mean shifts from the blank were 0.165 V off, where predicting no shift gives 0.166, though the three came out in the measured order. From the stack with no layer, which wasn't the check's zero, they were 0.05 V off. The measured values were interpolated or scaled from other doses, and the other elements and quantities are unchecked at this one. No measured shift was compared for Ga. No measured shift was compared for Sn.", "limits": "There is no silicon channel, gate metal or fixed charge, and the layer was put at the interface by hand. The potentials have no explicit long-range electrostatics. PET-MAD's energies favour large dipoles more than r²SCAN's do, so it probably exaggerates differences between layers. The slab's free faces can set its gap. The melt's height is fixed by an assumed volume for each oxide, which the added thickness mostly repeats.", "note": "This is one small glass. Its step scatters from glass to glass by 0.6 to 1.2 V, depending on the layer, so only the mean of many is a prediction. A state's shares are as the DFT code divides it among the atoms, and another division would give other shares.", "zero_of_the_shifts": "The blank only adds HfO₂ to HfO₂, which should shift nothing, yet its vacuum step lies 0.21 ± 0.05 V from that of the stack with no layer, for an unknown cause. So the zero of these shifts is unsure by about that much, and those from the blank were mostly more negative than the measured ones.", "threshold_shift_of_all_cells_V": {"mean": 0.028, "standard_error": 0.079, "cells": 119, "mean_from_the_stack_with_no_layer": 0.277}, "r2SCAN": {"vacuum_step_hafnia_less_silica_eV": -1.926, "slab_gap_eV": 3.985, "highest_filled_state_shares": {"O": 0.96, "Si": 0.01, "Hf": 0.02, "Ga": 0.0, "Sn": 0.0}, "lowest_empty_state_shares": {"O": 0.57, "Si": 0.02, "Hf": 0.13, "Ga": 0.01, "Sn": 0.28}, "threshold_shift_V": 1.263, "largest_force_left_eV_per_angstrom": 0.051, "dopants": {"Ga": {"effective_coordination_number": 3.88, "oxygen_bond_angstrom": 1.828, "share_of_its_oxygens_on_Si": 0.57, "share_of_its_oxygens_on_Hf": 0.43}, "Sn": {"effective_coordination_number": 4.91, "oxygen_bond_angstrom": 2.016, "share_of_its_oxygens_on_Si": 0.4, "share_of_its_oxygens_on_Hf": 0.8}}, "Si_O_Si_bridges": 42, "oxygens_on_one_Si": 13, "O_O_bonds": 0}, "structure_from_the_learned_potentials": {"cell_angstrom": [10.5, 10.5, 28.0], "elements": "O O O O O O O O O Si O O Si Si O Si Si Si O O O O O O O Si O O O O O Si O O O O O O O O O O Si Si Si O Si O O O Si O O O Si Si O O Si Si Si O Si O Si Si O O Si O Si Si O Hf O O Hf Hf Hf O O Hf Hf O O O O Hf O O O O Hf Hf Hf Hf Hf O O O O Hf Hf O O O Hf O Hf O O O Hf Hf O O Hf O O Hf O Hf O O O Hf Hf O O O O O O Hf O O O O O O O O O O O Ga O Ga O Sn O O Sn O O", "tags": "01101110110101000101001000100111001000011100110111111101000100000100111121112212122111121122111111222112222212221121222222121221111122122212111111111111111", "positions_angstrom": [[2.528, 2.356, 7.882], [2.398, 8.285, 11.416], [7.38, 2.61, 9.842], [9.384, 2.866, 5.609], [4.523, 10.121, 16.846], [0.328, 4.98, 11.523], [0.968, 2.697, 12.827], [5.701, 1.542, 8.267], [5.038, 1.884, 10.854], [2.401, 8.551, 9.773], [9.777, 0.232, 5.879], [10.406, 7.515, 10.152], [1.121, 2.605, 8.656], [4.528, 2.243, 12.365], [4.651, 5.591, 5.339], [5.046, 5.304, 8.493], [5.757, 1.38, 6.654], [10.135, 9.107, 9.722], [10.267, 6.33, 7.694], [3.552, 2.441, 18.416], [6.161, 8.542, 7.997], [0.676, 4.146, 8.499], [0.64, 7.568, 13.183], [8.3, 8.687, 6.327], [2.06, 7.514, 8.48], [2.782, 2.344, 6.263], [2.667, 8.786, 14.205], [6.246, 7.569, 5.554], [6.214, 5.723, 7.462], [9.093, 9.626, 10.832], [1.18, 9.657, 9.657], [9.799, 6.18, 10.922], [2.756, 3.814, 5.575], [6.211, 10.37, 6.18], [7.3, 3.505, 12.374], [10.495, 1.789, 7.814], [9.468, 9.701, 8.333], [2.093, 6.323, 6.17], [4.251, 1.66, 6.041], [3.952, 9.001, 9.498], [1.289, 2.552, 10.272], [6.439, 8.963, 10.591], [6.706, 8.83, 6.5], [8.045, 3.649, 6.195], [1.742, 8.744, 12.863], [4.428, 3.852, 12.57], [3.29, 5.213, 6.158], [6.189, 8.489, 17.904], [8.587, 6.524, 14.337], [5.07, 6.659, 9.492], [1.737, 1.284, 13.213], [5.302, 4.017, 9.392], [7.457, 0.881, 11.707], [8.525, 6.705, 11.669], [1.117, 7.121, 7.209], [7.896, 2.428, 11.358], [1.428, 1.684, 5.614], [7.371, 4.934, 5.367], [9.78, 4.975, 8.461], [0.395, 3.316, 11.437], [6.162, 5.963, 5.856], [6.855, 2.518, 6.219], [9.676, 9.382, 6.762], [8.59, 4.231, 7.635], [10.389, 1.69, 6.183], [5.423, 8.278, 9.418], [3.717, 4.89, 7.688], [0.492, 8.458, 6.517], [7.604, 9.812, 11.428], [9.058, 5.266, 9.818], [5.802, 2.496, 9.562], [5.914, 9.126, 16.37], [3.511, 9.068, 22.661], [6.62, 2.158, 15.076], [8.481, 3.14, 17.884], [6.89, 5.5, 19.083], [1.762, 2.667, 22.231], [1.762, 7.916, 22.228], [4.306, 4.038, 17.4], [7.014, 6.627, 22.597], [6.536, 4.213, 14.93], [3.511, 5.252, 21.13], [5.262, 7.916, 22.229], [3.169, 1.392, 12.505], [0.259, 8.072, 18.808], [4.894, 7.998, 15.678], [6.576, 0.102, 15.831], [0.016, 0.003, 21.13], [3.045, 4.102, 15.998], [6.118, 6.373, 13.484], [0.01, 3.818, 22.654], [5.261, 9.383, 20.841], [1.874, 1.229, 18.508], [5.07, 0.97, 18.316], [5.2, 6.925, 18.569], [0.065, 9.275, 17.29], [6.852, 6.261, 15.546], [8.454, 6.024, 16.769], [0.013, 6.628, 22.597], [3.513, 1.378, 22.603], [1.763, 4.132, 20.839], [8.695, 5.03, 18.377], [3.084, 8.742, 16.153], [8.764, 9.387, 20.837], [1.764, 1.405, 20.649], [8.765, 6.658, 20.643], [8.762, 2.665, 22.224], [0.013, 9.07, 22.655], [8.739, 1.315, 18.48], [7.009, 3.816, 22.65], [5.259, 1.404, 20.643], [7.013, 1.377, 22.594], [1.615, 6.708, 18.521], [10.462, 6.796, 14.859], [5.262, 6.655, 20.645], [1.29, 7.452, 16.49], [5.26, 2.666, 22.224], [8.761, 4.135, 20.836], [8.768, 1.407, 20.641], [0.012, 5.252, 21.129], [1.765, 6.654, 20.645], [7.012, 0.0, 21.128], [0.022, 0.329, 18.982], [3.512, 3.819, 22.656], [9.948, 8.816, 15.355], [7.011, 5.252, 21.128], [3.512, 0.001, 21.134], [0.145, 5.291, 18.928], [7.251, 8.335, 15.594], [8.395, 1.433, 14.539], [3.547, 5.334, 18.901], [3.464, 0.047, 19.106], [1.765, 9.38, 20.837], [8.763, 7.918, 22.225], [6.967, 0.536, 18.949], [3.512, 6.627, 22.6], [0.012, 1.377, 22.6], [5.26, 4.133, 20.834], [3.371, 7.74, 18.048], [7.013, 9.068, 22.654], [1.794, 10.186, 17.059], [0.38, 4.871, 15.143], [5.457, 5.7, 16.977], [0.849, 2.5, 17.377], [5.642, 2.471, 16.969], [7.606, 7.329, 12.997], [1.139, 10.311, 12.794], [6.011, 4.565, 13.094], [1.758, 1.493, 14.83], [8.355, 9.994, 14.974], [9.474, 2.609, 11.262], [7.641, 9.183, 12.989], [1.306, 3.247, 15.61], [9.0, 0.045, 16.962], [5.454, 1.718, 13.612]]}, "structure_after_r2SCAN": {"cell_angstrom": [10.5, 10.5, 28.0], "elements": "O O O O O O O O O Si O O Si Si O Si Si Si O O O O O O O Si O O O O O Si O O O O O O O O O O Si Si Si O Si O O O Si O O O Si Si O O Si Si Si O Si O Si Si O O Si O Si Si O Hf O O Hf Hf Hf O O Hf Hf O O O O Hf O O O O Hf Hf Hf Hf Hf O O O O Hf Hf O O O Hf O Hf O O O Hf Hf O O Hf O O Hf O Hf O O O Hf Hf O O O O O O Hf O O O O O O O O O O O Ga O Ga O Sn O O Sn O O", "tags": "01101110110101000101001000100111001000011100110111111101000100000100111121112212122111121122111111222112222212221121222222121221111122122212111111111111111", "positions_angstrom": [[2.528, 2.356, 7.882], [2.358, 8.132, 11.394], [7.334, 2.524, 9.922], [9.384, 2.866, 5.609], [4.288, 9.739, 16.814], [0.245, 4.87, 11.596], [0.922, 2.511, 12.832], [5.701, 1.542, 8.267], [4.953, 1.79, 10.798], [2.382, 8.513, 9.778], [9.777, 0.232, 5.879], [10.378, 7.457, 10.159], [1.121, 2.605, 8.656], [4.376, 2.003, 12.306], [4.651, 5.591, 5.339], [5.046, 5.304, 8.493], [5.757, 1.38, 6.654], [10.108, 9.053, 9.723], [10.267, 6.33, 7.694], [3.311, 2.06, 18.357], [6.161, 8.542, 7.997], [0.676, 4.146, 8.499], [0.47, 7.327, 13.032], [8.3, 8.687, 6.327], [2.06, 7.514, 8.48], [2.782, 2.344, 6.263], [2.436, 8.502, 14.188], [6.246, 7.569, 5.554], [6.214, 5.723, 7.462], [9.044, 9.532, 10.83], [1.154, 9.613, 9.693], [9.776, 6.127, 10.962], [2.756, 3.814, 5.575], [6.211, 10.37, 6.18], [7.174, 3.271, 12.481], [10.495, 1.789, 7.814], [9.468, 9.701, 8.333], [2.093, 6.323, 6.17], [4.251, 1.66, 6.041], [3.932, 8.986, 9.513], [1.202, 2.506, 10.275], [6.4, 8.846, 10.595], [6.706, 8.83, 6.5], [8.045, 3.649, 6.195], [1.589, 8.518, 12.801], [4.226, 3.596, 12.583], [3.29, 5.213, 6.158], [5.966, 8.064, 17.816], [8.44, 6.17, 14.328], [5.034, 6.644, 9.481], [1.633, 1.033, 13.131], [5.319, 4.01, 9.397], [7.388, 0.711, 11.75], [8.478, 6.658, 11.669], [1.117, 7.121, 7.209], [7.822, 2.259, 11.428], [1.428, 1.684, 5.614], [7.371, 4.934, 5.367], [9.78, 4.975, 8.461], [0.317, 3.21, 11.478], [6.162, 5.963, 5.856], [6.855, 2.518, 6.219], [9.676, 9.382, 6.762], [8.59, 4.231, 7.635], [10.389, 1.69, 6.183], [5.395, 8.253, 9.398], [3.717, 4.89, 7.688], [0.492, 8.458, 6.517], [7.562, 9.648, 11.448], [9.064, 5.223, 9.829], [5.768, 2.47, 9.573], [5.678, 8.758, 16.299], [3.241, 8.657, 22.616], [6.413, 1.838, 15.047], [8.241, 2.718, 17.891], [6.61, 5.059, 19.045], [1.492, 2.256, 22.186], [1.492, 7.505, 22.184], [4.1, 3.657, 17.361], [6.744, 6.216, 22.553], [6.282, 3.892, 14.936], [3.241, 4.841, 21.086], [4.992, 7.504, 22.185], [3.037, 1.105, 12.363], [0.016, 7.659, 18.751], [4.652, 7.636, 15.617], [6.314, -0.259, 15.754], [-0.255, -0.408, 21.085], [2.856, 3.764, 15.957], [5.979, 6.094, 13.456], [-0.26, 3.407, 22.61], [4.99, 8.972, 20.797], [1.622, 0.862, 18.445], [4.815, 0.586, 18.274], [4.947, 6.537, 18.527], [-0.171, 8.88, 17.247], [6.641, 5.908, 15.536], [8.192, 5.612, 16.769], [-0.257, 6.218, 22.552], [3.243, 0.967, 22.559], [1.492, 3.721, 20.794], [8.432, 4.617, 18.364], [2.85, 8.37, 16.13], [8.494, 8.976, 20.793], [1.494, 0.994, 20.604], [8.495, 6.246, 20.598], [8.492, 2.254, 22.179], [-0.257, 8.659, 22.61], [8.464, 0.885, 18.45], [6.739, 3.405, 22.606], [4.988, 0.993, 20.598], [6.743, 0.966, 22.55], [1.363, 6.295, 18.466], [10.331, 6.498, 14.719], [4.992, 6.244, 20.601], [1.064, 7.081, 16.433], [4.99, 2.255, 22.18], [8.491, 3.724, 20.791], [8.497, 0.996, 20.597], [-0.259, 4.84, 21.084], [1.494, 6.243, 20.601], [6.742, -0.411, 21.084], [-0.23, -0.062, 18.928], [3.242, 3.408, 22.612], [9.745, 8.472, 15.289], [6.741, 4.841, 21.084], [3.242, -0.41, 21.09], [-0.113, 4.89, 18.897], [7.025, 7.988, 15.5], [8.21, 1.119, 14.602], [3.304, 4.933, 18.859], [3.198, -0.329, 19.058], [1.495, 8.969, 20.792], [8.493, 7.508, 22.181], [6.699, 0.108, 18.914], [3.242, 6.216, 22.556], [-0.258, 0.966, 22.556], [4.989, 3.722, 20.79], [3.119, 7.349, 18.022], [6.742, 8.657, 22.61], [1.546, 9.816, 17.01], [0.241, 4.575, 15.062], [5.209, 5.346, 16.932], [0.652, 2.13, 17.26], [5.427, 2.09, 16.932], [7.468, 7.063, 13.018], [0.988, 10.078, 12.728], [5.811, 4.292, 13.1], [1.689, 1.19, 14.753], [8.134, 9.664, 14.951], [9.396, 2.493, 11.374], [7.553, 8.946, 12.981], [1.129, 2.921, 15.508], [8.723, -0.4, 16.946], [5.273, 1.428, 13.554]]}, "run_times": ["melt and quench of 2 cells with the learned potential PET-MAD, 64 runs (155 atoms): 1,915 to 4,981 s each on 4 vCPUs (AMD EPYC, Intel Xeon).", "r²SCAN relaxation, 128 runs (155 atoms): 108 to 999 s each on 16 vCPUs (AMD EPYC, Intel Xeon).", "HSE06 single point, 4 runs (155 atoms): 549 to 798 s each on 16 vCPUs (AMD EPYC, Intel Xeon)."]}